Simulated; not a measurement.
{"formula": "Fe4Pt5Ga", "space_group": "P4/mmm", "property": "electric field gradients and quadrupole couplings", "method": {"name": "r²SCAN", "program": "dft", "known_error": "These runs use the DFT code's usual PAW data, as the ground state did."}, "notes": ["The gradients are for atoms at rest. Vzz is the tensor's principal value of largest size. A coupling is the size of eQVzz/h, for the isotope's tabulated quadrupole moment Q (Stone, IAEA, INDC(NDS)-0833, 2021). A site's number counts its element's sites in the structure's order.", "Spin–orbit coupling is left out, which can move the gradients at and beside Pt. In our tests it moved some heavy elements' by next to nothing, and Bi's in Bi₂Se₃ by over half.", "The gradients are those of the magnetic state, whose order, uneven filling of the orbitals or slight distortion can give a site a gradient or an asymmetry that the structure's symmetry forbids. Where it makes a site's atoms differ, the largest is given. An NQR line leaves out the hyperfine field of that order, which would split it.", "The remaining notes are on the crystal's structure and ground state.", "r²SCAN puts the magnetic metals Cr, Fe and Co too low in energy beside many of their compounds, so one that has been made can seem unstable, most of all where that element is among its competing phases.", "r²SCAN can give a metal moments that are too large, or that the real one lacks, and can choose the wrong order."], "caution": "Some of these results are doubtful; see the notes after them.", "values": {"sites": {"Fe1": {"Vzz_1e21_V_per_m2": 2.47, "asymmetry": 0.0}, "Fe2": {"Vzz_1e21_V_per_m2": 3.85, "asymmetry": 0.0}, "Pt1": {"Vzz_1e21_V_per_m2": 7.34, "asymmetry": 0.0, "Vzz_axis": "along c"}, "Pt2": {"Vzz_1e21_V_per_m2": 6.75, "asymmetry": 0.0, "Vzz_axis": "along c"}, "Pt3": {"Vzz_1e21_V_per_m2": 11.8, "asymmetry": 0.0, "Vzz_axis": "along c"}, "Ga": {"Vzz_1e21_V_per_m2": -4.3, "asymmetry": 0.0, "isotope": "69Ga", "quadrupole_coupling_size_MHz": 17.8, "highest_NQR_line_MHz": 8.9}}}, "structure": {"cell": {"a": 2.758, "c": 18.483}, "sites": [["Fe", "2g", 0, 0, 0.0998], ["Fe", "2g", 0, 0, 0.2989], ["Pt", "1c", 0.5, 0.5, 0], ["Pt", "2h", 0.5, 0.5, 0.1996], ["Pt", "2h", 0.5, 0.5, 0.4016], ["Ga", "1b", 0, 0, 0.5]], "relaxed_in": "r²SCAN", "starting_structure": "a calculated one from the Alexandria database"}, "ground_state": {"method": "r²SCAN", "program": "dft", "energy_above_hull_meV_per_atom": 30, "magnetic_order": "antiferromagnetic"}, "notes_on_the_results": {"notes": ["By Löwdin's projections in the DFT code, Pt1's d orbitals hold 9.07 electrons, and dxy + dx²−y² − (dxz + dyz)/2 − dz² is −0.06, with z along the axis of Vzz; Pt2's d orbitals hold 9.06 electrons, and dxy + dx²−y² − (dxz + dyz)/2 − dz² is −0.05, with z along the axis of Vzz; Pt3's d orbitals hold 9.04 electrons, and dxy + dx²−y² − (dxz + dyz)/2 − dz² is −0.06, with z along the axis of Vzz. These counts move charge from anions to cations, so they compare only between sites with like neighbours, and to about 0.03 electron. A positive imbalance makes Vzz more positive, but uneven p orbitals, which aren't counted, often outweigh it.", "The gradient at Pt1, Pt2 and Pt3 is what is left of large parts that cancel.", "At Fe1, Fe2 and Ga, a coarser mesh of k-points may change the gradient by up to a quarter, or by 0.04 × 10²¹ V/m² where it is small.", "We haven't compared a gradient at Pt1, Pt2 and Pt3 with measurement, so the known error doesn't cover it."]}, "run_times": {"this_property": ["r²SCAN single point with electric field gradients (20 atoms, 676 k-points, spin-polarised): 75 s on 16 vCPUs (Intel Xeon).", "r²SCAN single point with electric field gradients on a coarser k-mesh as a check, 3 runs (20 atoms, 324 k-points, spin-polarised): 2.7 to 8.8 min each on 4 vCPUs (Intel Xeon), summing to 14 min.", "r²SCAN search for the lowest filling of the orbitals with electric field gradients on a coarser k-mesh as a check (20 atoms, 324 k-points, spin-polarised): 10 min on 4 vCPUs (Intel Xeon).", "r²SCAN single point (20 atoms, 338 k-points, spin-polarised): 50 s on 16 vCPUs (AMD EPYC).", "Together these used 2.2 vCPU-hours."]}}